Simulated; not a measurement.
{"film": "amorphous In–Ga–Zn oxide (In:Ga:Zn = 2:1:1)", "defect": "an oxygen vacancy", "method": "Plane-wave PAW DFT in VASP 6.6.1, with the potentials In_d, Ga_d_GW, Zn, O and H, at 450 eV, in a periodic amorphous cell of about 72 metal atoms, made self-consistent at the one k-point (¼, ¼, ¼). Each run begins with a rough one in PBEsol, which in a charged cell gives a BRMIX warning, as it starts from neutral atoms. Every run is a single point at a structure that r²SCAN relaxed in our DFT code, in a cell that a learned potential had quenched. A defect's structure is a minimum from a search about one site. It needn't be the lowest there, nor its charge the stable one. The cell has one defect for about 100 O, and a uniform background cancels any charge. Its O are matched to the perfect film's by the least movement, which also names any vacant site, and a distance from the defect is from the nearest of that site and its H. r²SCAN and LAK are meta-GGAs, and HSE06 is a screened hybrid. A shift is a core electron's binding energy, as XPS sees it, less its element's mean in the perfect cell. An initial-state shift has no hole, and is that of the depth of r²SCAN's 1s level, for the metals too. A shift with the hole comes from the cost in total energy of taking an electron from one atom's O 1s, In 3d, Ga 2p or Zn 2p shell and out of the cell, while the valence electrons relax, without spin, and the atoms and the other core electrons are held. That cost less the 1s level's depth is set against its mean over eight O, or two atoms of that metal, drawn at random from the perfect cell, and the difference is added to the initial-state shift. A defect's cell is aligned with the perfect one on the levels of the half of the atoms that lie furthest from the defect. The atoms described are any hydroxyl's O, the nearest metal to any H on metal and, where electrons are trapped, the nearby metal or pair of metals whose spheres gain most s electrons in r²SCAN. Beside an H, those must also match the metals that hold the electrons in our DFT code. If that leaves no O or no metal, the most changed one is added, which is that within 4 Å whose 1s level the defect moves most, up or down. In, Ga and Zn count as bonded to O within 2.65, 2.35 and 2.5 Å, and to H within 2.45, 2.2 and 2.25, and H to O within 1.3.", "film's_making": "The film is modelled by 8 cubic, periodic and stoichiometric cells of 171 atoms, with no surface and no hydrogen of their own. A learned potential cooled each from a melt, at 10 K/ps from 1,900 to 700 K, at no pressure. r²SCAN relaxed the cells to zero pressure, though a cube keeps a shear stress of about 1 GPa, and aged them: it put a vacancy (neutral, and +2) or a proton at each O, or a hydride beside each metal atom, relaxed, undid that and relaxed again, and kept any form that was over 0.04 eV lower with no O–O or metal–metal bond. A wider search can still find lower ones. A sputtered or ALD film isn't made so, and its structure may differ.", "known_errors": "An initial-state shift can have the wrong sign beside a defect: in our first 450 or so defects, r²SCAN's hole added 0.4 to 1.0 eV at a hydroxyl, and took 0.3 to 1.0 eV from a metal with trapped electrons, 0.2 ± 0.1 from a hydride's metal and 0.1 ± 0.2 from an O beside a vacancy. Beside a charged defect that was alone, with no free carriers, the shifts would be roughly 0.2 eV higher for each positive charge and lower for each negative one, which can be 100% of them, and that isn't added. The few drawn atoms leave the zero of the shifts with a hole unsure by about 0.04 eV, or 8% of a shift of 0.5 eV. In five defects' cells, a cutoff of 600 eV or four k-points moved r²SCAN's shifts by at most 0.01 eV, or 2% of their mean size. Between gases, such shifts were within about 5% of those of PySCF with all electrons, though each metal had only two or three gases. No larger cell was tried, and no second code has repeated a film.", "lab_check": "Against hydroxyls' measured O 1s shifts in eight crystalline hydroxides and oxyhydroxides, r²SCAN's were 14% (0.16 eV) off on average, mostly too small, which passes our bar of 25%. LAK's and HSE06's were 12% off. In amorphous InGaZnO₄, ZnGa₂O₄ and ZnAl₂O₄, seven separations of O 1s from a metal's line, less the same in that metal's own oxide, were 92% (0.23 eV) off in r²SCAN, which misses that bar, though the sources themselves scatter by 0.1 to 0.3 eV. The shifts of metal–metal bonds in GaSe and InSe had the right sign and were 33% too small, but are too few for a test. No shift at a vacancy or a hydride was checked.", "series": "XPS shifts: oxygen vacancies in amorphous In–Ga–Zn oxide (In:Ga:Zn = 2:1:1)", "cell": {"name": "cell 2, site 155", "atoms_with_no_defect": "In36 Ga18 Zn18 O99", "side_Å": 13.01, "film's_density_g/cm³": 6.1}, "charge": "+2", "metals_about_the_vacant_site_in_the_perfect_film": "In2Zn2", "atoms_within_4_Å_of_the_defect_or_described_below,_by_their_numbers_in_this_cell,_xyz_in_Å": "the vacant site: 0.00 0.00 0.00; O 97: -0.70 1.65 0.34; Zn 66: -1.53 0.47 1.54; Zn 62: 2.20 -0.93 0.07; In 11: -0.89 -0.30 -2.29; O 136: 0.97 -2.24 0.57; O 147: 0.88 0.70 -2.33; In 15: 1.17 2.20 -0.91; O 169: -1.98 -1.68 -1.00; Ga 38: -0.50 -2.77 -0.45; O 130: 2.71 0.94 -0.18; O 162: 0.35 -2.06 -2.05; O 140: -0.66 -0.20 3.09; In 3: 0.32 -1.94 2.50; O 78: 2.11 -0.58 2.33; O 99: -1.49 -2.84 1.40; Ga 47: -0.55 3.22 1.32; O 153: -2.40 1.14 -2.33; O 105: -3.32 -0.03 1.25; O 125: 1.35 3.19 1.04; In 34: 2.71 1.58 1.91; O 120: 3.18 -1.17 -1.71; O 157: -0.20 3.33 -1.97", "about_this_form": ["The film doesn't go back once this defect is undone, so its changes include a lasting rearrangement."], "atoms": [{"line": "O 1s of atom 136", "is": "the most changed O within 4 Å", "neighbours_(and_how_many_O_each_metal_has)": "Ga at 1.86 Å (5 O), Zn at 1.87 Å (4 O), In at 2.05 Å (5 O)", "from_the_defect_Å": 2.51, "in_the_perfect_film": "Ga at 1.88 Å (5 O), Zn at 1.95 Å (5 O), In at 2.06 Å (5 O)", "moved_from_there_Å": 0.37, "initial-state_shift_in_r²SCAN_eV": 0.08, "of_which_the_change_from_the_perfect_film_eV": 0.62, "shift_with_the_hole_eV": {"r²SCAN": 0.11, "LAK": 0.09, "HSE06": 0.12}}, {"line": "Zn 2p of atom 66", "is": "the most changed metal within 4 Å", "neighbours": "O at 1.88, 1.89 and 1.90 Å; nearest metal Ga at 2.91 Å", "from_the_defect_Å": 2.22, "in_the_perfect_film": "O at 1.94, 1.95, 1.99 and 2.01 Å; nearest metal Ga at 3.04 Å", "moved_from_there_Å": 0.35, "initial-state_shift_in_r²SCAN_eV": 0.68, "of_which_the_change_from_the_perfect_film_eV": 0.81, "shift_with_the_hole_eV": {"r²SCAN": 0.48, "LAK": 0.45, "HSE06": 0.53}}], "other_atoms_within_4_Å": {"columns": "the atom (and its neighbours), its distance from the defect in Å, its initial-state shift in r²SCAN, and the change in that from the perfect film, in eV", "rows": ["O 97 (InGaZn, was InGaZn2) 1.82 -0.03 0.17", "Zn 62 (4 O, was 5 O) 2.39 0.62 0.70", "In 11 (5 O, was 6 O) 2.47 -0.10 0.49", "O 147 (In2Ga) 2.59 -0.34 0.44", "In 15 (6 O) 2.65 -0.17 0.20", "O 169 (In3Ga) 2.78 0.22 0.38", "Ga 38 (5 O) 2.85 -0.18 0.09", "O 130 (In2GaZn) 2.87 0.25 0.28", "O 162 (InGa2) 2.93 -0.36 0.19", "O 140 (InGaZn) 3.17 0.37 0.25", "In 3 (5 O) 3.18 0.49 0.27", "O 78 (In2GaZn) 3.19 0.37 0.22", "O 99 (In3Ga) 3.50 -0.06 0.09", "Ga 47 (4 O) 3.52 0.00 0.20", "O 153 (In2Zn2) 3.53 -0.12 0.12", "O 105 (InGaZn) 3.55 -0.02 0.02", "O 125 (In3Ga) 3.62 0.38 -0.02", "In 34 (6 O) 3.68 0.41 0.12", "O 120 (Ga2Zn2) 3.79 0.64 0.25", "O 157 (In3Zn) 3.88 -0.01 0.18"]}, "initial-state_shifts_in_r²SCAN_of_the_cell's_98_O": {"mean_change_from_the_perfect_film_of_the_14_within_4_Å_eV": 0.23, "greatest_eV": {"here": 0.97, "at_the_same_sites_in_the_perfect_film": 1.22}, "number_over_+0.8_eV": {"here": 1, "at_the_same_sites_in_the_perfect_film": 1}}, "rough_addition_to_the_shifts_beside_the_defect_if_it_were_alone,_with_no_background_or_free_carriers,_as_a_point_charge_in_the_film's_calculated_static_permittivity_eV": 0.37, "mean_seconds_for_one_hole_on_16_vCPUs,_with_the_last_two_starting_from_r²SCAN's_orbitals": {"the start in PBEsol": 221, "r²SCAN": 336, "LAK": 489, "HSE06": 2158}, "run_times": ["r²SCAN ground state, with core levels and field gradients, in VASP, 2 runs (170 to 171 atoms): 487 to 999 s each on 16 vCPUs (AMD EPYC).", "single points with a core hole in r²SCAN, then LAK, then HSE06, in VASP, 2 runs (170 atoms): 2,543 to 3,870 s each on 16 vCPUs (AMD EPYC, Intel Xeon).", "LAK ground state, with core levels and field gradients, in VASP (170 atoms): 564 s on 16 vCPUs (Intel Xeon).", "HSE06 ground state, with core levels and field gradients, in VASP (170 atoms): 3,933 s on 16 vCPUs (AMD EPYC)."]}